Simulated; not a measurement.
{"formula": "Hf2FeP2", "space_group": "P6_3/mmc", "property": "magnetic ground state among collinear orders", "method": {"name": "r²SCAN", "program": "dft", "known_error": "On metals of V to Ni other than oxides and halides in our tests, it told rightly whether a magnet has a net moment or is an antiferromagnet in 82 of 96, made strong magnets' net moments 14% too large on average, and gave moments to 13 of 22 that have no magnetic order. Its competing phases and elements may have used any of our builds. Put on one zero, their energies agreed within 0.13 meV per atom in nine of ten, but about one magnetic run in fifty ended in another state."}, "notes": ["The moments are spins alone, and a site's is that within a sphere whose radius is about 0.4 of its atom's shortest bond.", "The values with spin–orbit coupling rest on a further run, with no atom moved and the spins started along c. All the others leave it out.", "r²SCAN puts the magnetic metals Cr, Fe and Co too low in energy beside many of their compounds, so one that has been made can seem unstable, most of all where that element is among its competing phases.", "Plain r²SCAN's moments in the antiferromagnetic metals that we tested were about right where the measured ones are large, but 1 to 2 μB too high where those are about 2 μB or less. Plain r²SCAN also gives moments, small or large, to many metals that have no magnetic order."], "caution": "Some of these results are doubtful; see the notes after them.", "structure": {"cell": {"a": 3.881, "c": 11.941}, "sites": [["Hf", "4f", "1/3", "2/3", 0.6149], ["Fe", "2b", 0, 0, 0.25], ["P", "2a", 0, 0, 0], ["P", "2c", "1/3", "2/3", 0.25]], "relaxed_in": "r²SCAN", "starting_structure": "a calculated one from the Alexandria database"}, "values": {"magnetic_order": "antiferromagnetic", "kind_of_order_is_decided_in_this_method": true, "net_moment_μB_per_formula_unit": 0.0, "site_moments_μB": {"Fe": [1.27, -1.27]}, "with_spin_orbit": {"sizes_of_spin_moments_μB": {"Fe": 1.26}}, "without_it_on_the_same_k_points": {"sizes_of_spin_moments_μB": {"Fe": 1.26}}, "list_of_orders": [{"order": "parallel spins (1.6 μB on Fe)", "energy_meV_per_magnetic_atom": 0}, {"order": "spins opposed in none of the Fe–Fe pairs at 3.85 Å and half at 6.11 Å (1.6 μB on Fe)", "energy_meV_per_magnetic_atom": 1.0}, {"order": "the ground state's order (spins opposed in 2/3 of the Fe–Fe pairs at 3.85 Å and all at 6.11 Å)", "energy_meV_per_magnetic_atom": 5.9}, {"order": "spins opposed in none of the Fe–Fe pairs at 3.85 Å and all at 6.11 Å (1.6 μB on Fe)", "energy_meV_per_magnetic_atom": 11.7}]}, "ground_state": {"method": "r²SCAN", "program": "dft", "energy_above_hull_meV_per_atom": 137}, "notes_on_the_results": {"notes": ["By their coarse meshes of k-points, the list's energies can be several meV off.", "Spins are opposed in 2/3 of the Fe–Fe pairs at 3.88 Å. The spins form alternating (102) layers, 2.9 Å apart.", "This is the lowest state found from 14 collinear starts. The list's distances and energies, per Fe, are from rougher runs with fewer k-points, on the structure relaxed from parallel spins. With the two compared states relaxed and with the full k-points, this state lies 15.4 meV per Fe below parallel spins. The list leaves out further states, from +12.0 up.", "In its magnetic order, a distortion strains the crystal by up to 0.2%, which is averaged out in the structure that is given."]}}